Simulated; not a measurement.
{"formula": "InGeS3", "space_group": "C2/m", "property": "surface energy and band edges", "of": {"face": "(2 0 1)", "termination": "S, with half a plane of Ge2S2 at 1.15 Å and In at 3.11 Å beneath it as cut"}, "method": {"name": "r²SCAN+rVV10 on a slab", "program": "dft"}, "notes": ["The cut isn't flat, but goes round some atoms.", "The cut breaks 4.6 In–S (2.68 Å) bonds per nm², for the two new faces together.", "The slab is bare and stoichiometric. A learned potential (PET-OMat) chose its cut and starting positions, from which r²SCAN+rVV10 relaxed it."], "caution": "Some of these results are doubtful; see the notes after them.", "values": {"surface_energy_J_per_m2": null, "ionisation_energy_eV": null, "electron_affinity_eV": null}, "structure": {"cell": {"a": 12.357, "b": 3.628, "c": 10.1, "beta": 90.83}, "sites": [["In", "4i", 0.0955, 0, 0.4294], ["Ge", "4i", 0.3999, 0, 0.201], ["S", "4i", 0.1456, 0, 0.9227], ["S", "4i", 0.3097, 0, 0.3903], ["S", "4i", 0.4227, 0, 0.7581]], "relaxed_in": "r²SCAN+rVV10", "starting_structure": "a calculated one from the Alexandria database", "slab": {"atoms": 30, "thickness_A": 15.7, "surface_cell": {"a": 3.63, "b": 12.05, "gamma": 98.7}}}, "ground_state": {"method": "r²SCAN+rVV10", "program": "dft", "energy_above_hull_meV_per_atom": 87, "magnetic_order": "none"}, "notes_on_the_results": {"notes": ["More than 3.5 Å below the face, neighbouring atoms move 0.9 Å against each other as the slab relaxes, so it may no longer be a piece of this crystal. So its figures are unreliable, and none is given as a value.", "The remaining notes are on the crystal's structure and ground state.", "The crystal lies 87 meV per atom above another structure of this formula, one from our own calculations in space group R-3.", "At its size, the gap in r²SCAN+rVV10 is typically 20 to 40% too narrow, by our tests, and can be under half the real one."], "on_the_method": {"known_error": "None applies, since it gives no value."}}, "run_times": {"this_property": ["The learned potential PET-OMat, first guess at the structure, which DFT may not use (10 atoms): 10 s on 4 vCPUs (AMD EPYC).", "The learned potential PET-OMat, screening and relaxations of candidate slabs, 3 runs (at most 128 atoms): from 45 s (1 face) to 5.4 min (15 faces) on 16 vCPUs (AMD EPYC), summing to 7.7 min.", "r²SCAN+rVV10 relaxation in a fixed cell, 5 runs (10 k-points, cell with vacuum): from 18 s (30 atoms, 7 steps) to 36 s (40 atoms, 8 steps) on 16 vCPUs, summing to 2.6 min.", "r²SCAN+rVV10 single point, 6 runs (cell with vacuum): from 11 s (30 atoms, 8 k-points) to 26 s (30 atoms, 12 k-points) on 16 vCPUs, summing to 1.8 min.", "r²SCAN+rVV10 single point, 4 runs: from 9 s (10 atoms, 60 k-points) to 22 s (30 atoms, 8 k-points, cell with vacuum) on 4 vCPUs (AMD EPYC), summing to 56 s.", "r²SCAN+rVV10 single point with band energies, 2 runs (40 atoms, 12 k-points, cell with vacuum): 36 s (bands at 21 k-points) and 37 s (bands at 24 k-points) on 16 vCPUs.", "r²SCAN+rVV10 single point with band energies, 2 runs (10 atoms, bands at 1 k-point): 6 s (40 k-points) and 8 s (96 k-points) on 4 vCPUs (AMD EPYC).", "HSE06 single point with band energies (10 atoms, 96 k-points, bands at 5 k-points): 30 s on 16 vCPUs (AMD EPYC).", "HSE06 single point, 2 runs (30 atoms, 8 k-points, cell with vacuum): 51 to 77 s each on 16 vCPUs.", "Together these used 4.3 vCPU-hours.", "These runs were for 3 cuts of its faces together."]}}